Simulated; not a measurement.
{"formula": "Y2AgAu3", "space_group": "P-3m1", "property": "electric field gradients and quadrupole couplings", "method": {"name": "r²SCAN", "program": "dft", "known_error": "These runs use's own PAW data, which differ from the ground state's."}, "notes": ["The gradients are for atoms at rest. Vzz is the tensor's principal value of largest size. A coupling is the size of eQVzz/h, for the isotope's tabulated quadrupole moment Q (Stone, IAEA, INDC(NDS)-0833, 2021). A site's number counts its element's sites in the structure's order.", "Spin–orbit coupling is left out, which can move the gradients at and beside Au. In our tests it moved some heavy elements' by next to nothing, and Bi's in Bi₂Se₃ by over half."], "caution": "Some of these results are doubtful; see the notes after them.", "values": {"sites": {"Y1": {"Vzz_1e21_V_per_m2": 3.35, "asymmetry": 0.0}, "Y2": {"Vzz_1e21_V_per_m2": 3.93, "asymmetry": 0.0}, "Y3": {"Vzz_1e21_V_per_m2": -0.87, "asymmetry": 0.0}, "Ag": {"Vzz_1e21_V_per_m2": -2.17, "asymmetry": 0.0}, "Au1": {"Vzz_1e21_V_per_m2": 10.8, "asymmetry": 0.0, "Vzz_axis": "along c (towards a neighbouring Y)", "isotope": "197Au", "quadrupole_coupling_size_MHz": 143, "highest_NQR_line_MHz": 71.3}, "Au2": {"Vzz_1e21_V_per_m2": -3.58, "asymmetry": 0.0, "Vzz_axis": "along c (along its bonds to Ag and Y)", "isotope": "197Au", "quadrupole_coupling_size_MHz": 47.4, "highest_NQR_line_MHz": 23.7}, "Au3": {"Vzz_1e21_V_per_m2": -2.06, "asymmetry": 0.0, "Vzz_axis": "along c (along its bonds to Ag and Y)", "isotope": "197Au", "quadrupole_coupling_size_MHz": 27.3, "highest_NQR_line_MHz": 13.6}}}, "structure": {"cell": {"a": 4.968, "c": 11.934}, "sites": [["Y", "1a", 0, 0, 0], ["Y", "1b", 0, 0, 0.5], ["Y", "2d", "1/3", "2/3", 0.1907], ["Ag", "2d", "1/3", "2/3", 0.6763], ["Au", "2c", 0, 0, 0.2468], ["Au", "2d", "1/3", "2/3", 0.4363], ["Au", "2d", "1/3", "2/3", 0.932]], "relaxed_in": "r²SCAN", "starting_structure": "a calculated one from the Alexandria database"}, "ground_state": {"method": "r²SCAN", "program": "dft", "energy_above_hull_meV_per_atom": 58, "magnetic_order": "none"}, "notes_on_the_results": {"notes": ["At Au3, a coarser mesh of k-points changes the gradient by 7%.", "By Löwdin's projections in the DFT code, Au1's d orbitals hold 9.63 electrons, and dxy + dx²−y² − (dxz + dyz)/2 − dz² is +0.01, with z along the axis of Vzz; Au2's d orbitals hold 9.66 electrons, and dxy + dx²−y² − (dxz + dyz)/2 − dz² is 0.00, with z along the axis of Vzz; Au3's d orbitals hold 9.61 electrons, and dxy + dx²−y² − (dxz + dyz)/2 − dz² is −0.01, with z along the axis of Vzz. These counts move charge from anions to cations, so they compare only between sites with like neighbours, and to about 0.03 electron. A positive imbalance makes Vzz more positive, but uneven p orbitals, which aren't counted, often outweigh it.", "The gradient at Au1, Au2 and Au3 is less sure than the known error says. Those of linear gold(I) were 11 to 38% too small, and those of square-planar gold(III) up to 1.9 mm/s off, most of all where the measured one is near zero.", "At Y1, Y2, Y3 and Ag, a coarser mesh of k-points may change the gradient by up to a quarter, or by 0.04 × 10²¹ V/m² where it is small.", "The remaining notes are on the crystal's structure and ground state.", "The crystal lies 58 meV per atom above another structure of this formula, one from OQMD in space group P4mm."]}, "run_times": {"this_property": ["r²SCAN single point with electric field gradients (12 atoms, 882 k-points): 44 s on 4 vCPUs (Intel Xeon).", "r²SCAN single point with electric field gradients on a coarser k-mesh as a check (12 atoms, 450 k-points): 24 s on 4 vCPUs (Intel Xeon).", "r²SCAN single point (12 atoms, 450 k-points): 32 s on 4 vCPUs (AMD EPYC).", "Together these used 6.7 vCPU-minutes."]}}